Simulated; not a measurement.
{"step": "Zn(C2H5)* + MoOF4* → Zn(C2H5)F* + MoOF3*", "face": "Mo(110)", "about": "Part of a network of reactions for the thermal atomic layer deposition of Mo on itself. The slab was cut from the crystal at rev-vdW-DF2's lattice (a = 3.149 Å), and is 6.7 Å thick, with its lowest 50% of atoms held. In rev-vdW-DF2's tests of this slab with Cl, CO and an adatom, a finer k-mesh than the energies' moved an energy of adsorption by up to 0.03 eV (1.5%), a wider cell (where the site was the same) by 0.02 eV (0.8%), and more held layers by 0.02 eV (0.9%), where the percentages are of those energies' mean size. ", "method": "Plane-wave PAW DFT in our DFT code. rev-vdW-DF2 made the structures and vibrations, from starts that learned potentials proposed, and r²SCAN+rVV10, optB88-vdW and RPBE are single points on those structures. optB88-vdW is close kin to rev-vdW-DF2, so their agreement shows little, and RPBE has no dispersion, so it binds large fragments too weakly. A star marks what is adsorbed. Each fragment is alone in its cell on a clean face, where a film that grows is crowded and rough. Energies are electronic, with no zero-point energy unless they say so. The slab is Mo64, with its lowest 32 atoms held, in a cell of 1.12 nm² by 25 Å, with a dipole correction. Its k-mesh is 2×2 shifted for structures and 3×3 for energies, which are extrapolated from a Gaussian smearing of 0.2 eV. Each energy had a search for lower electronic states. rev-vdW-DF2's also tested for a magnet, and the other methods have spin only where it found one. Wavenumbers are with the slab held still, so by the reduced mass the stretch of a bond to one of its atoms is too low, by up to about half where that atom is much the lighter. Reactants and products are each at their lowest found, and apart, from runs that aren't among those timed here. For a metal complex that any cycle doses, a whole silane, H2, O2, O3 and N2O, that is only among the forms in which it lands from the gas. Atoms count as bonded within 1.22 times the sum of their covalent radii plus 0.1 Å, and hollows of different stacking aren't told apart.", "search": "The learned potential PET-MAD began 36 scans and 80 guesses with the bonds half made, and refined the lowest. Another learned potential climbed from 32 copies of the lowest tops. DFT tried 1 of the lowest paths, and a lower one may exist. Moves between sites and conformers are taken to be faster than the step. One calculator jumped between all these structures, which is the likely cause of any warning on its trajectory's energy.", "known_errors": ["Against 15 barriers of small molecules on Ru, Rh, Ir and NiAl, derived from measurements (three are those of functionals that match molecular beams, one of them RPBE), the mean absolute error was 0.41 eV (46% of the mean size) in rev-vdW-DF2, 0.50 (55%) in r²SCAN+rVV10, 0.35 (39%) in optB88-vdW and 0.16 (18%) in RPBE. On average rev-vdW-DF2 put the 7 from the gas 0.56 eV (77%) too low, the 5 splittings on the surface 0.29 eV (31%) too low and the 3 recombinations 0.28 eV (22%) too high. In rev-vdW-DF2, 29 differences between them of over 0.2 eV (0.87 on average) were 58% off, and 86% had the right sign. So rev-vdW-DF2 missed our pass mark (0.2 eV and 25%, with differences under 50% off and 85% right in sign). RPBE met it. Trends between faces are barely tested. No measured case had a halogen, a precursor or a large ligand, or was on Mo or a silicide.", "In all 26 whole reactions that were checked against tabulated enthalpies (of metal halides, carbonyls and RuO₄), all four methods put the way from the gaseous precursor to the film too far uphill, by a mean 1.6 to 1.9 eV a molecule (47% to 57% of the mean size). Their spread doesn't show this error, and how it's shared among the steps is unknown.", "A random 162 steps were searched again on PET-MAD alone, about three times as hard and from another seed. In rev-vdW-DF2 its top was over 0.1 eV lower (about 14% of a typical barrier) in 24, and that much higher in 11. Only 10 of the lower ones were converged saddles that lead to the products, and those were at most 0.5 eV lower.", "As a test of the program alone, VASP made r²SCAN+rVV10 single points on the same structures for 1099 steps of smaller fragments without spin. Its barriers differed from our DFT code's by a mean 0.004 eV (0.6% of their mean size), and by at most 0.03."], "outcome": "On the lowest proposed path DFT couldn't converge this step's saddle, so the barrier is only an estimate, which may be too high or too low. The top is no stationary point: DFT relaxed it with its reacting coordinates held where PET-MAD's path was highest, and with springs on any other bond within the adsorbate that was about to part. ", "reaction_energy_eV": {"rev-vdW-DF2": -0.17, "r²SCAN+rVV10": -0.17, "optB88-vdW": -0.12, "RPBE": 0.11, "range": "0.28 eV, 196% of their mean size (0.05 eV without RPBE)", "signs": "differ, but only by RPBE's"}, "in_rev-vdW-DF2": {"apart": {"Zn(C2H5)*": "Zn to 3 Mo", "MoOF4*": "Mo to 4 Mo; F to 1 Mo (×3); O to 3 Mo", "MoOF3*": "Mo to 4 Mo; F to 1 Mo (×2); O to 1 Mo", "Zn(C2H5)F*": "Zn to 4 Mo; C to 1 Mo; H to 1 Mo; F to 1 Mo"}, "at_the_top": {"bonds_to_the_slab_Å": {"Zn1–Mo(s)": [2.71, 2.74, 3.05, 3.16], "Mo9–Mo(s)": [2.54, 2.79, 2.86], "F10–Mo(s)": [2.12, 2.23], "F12–Mo(s)": [2.24, 2.24], "O14–Mo(s)": [2.04, 2.06, 2.22]}, "own_bonds_Å": {"Zn1–C2": 1.98, "C2–C5": 1.52, "Mo9–F10": 2.54, "Mo9–F11": 1.9, "Mo9–F12": 2.16, "Mo9–F13": 1.89, "Mo9–O14": 2.07}, "bader_charge_e": -2.09, "bader_charges_e": {"Zn1": 0.25, "C2": -0.26, "C5": 0.04, "Mo9": 1.6, "F10": -0.7, "F11": -0.61, "F12": -0.72, "F13": -0.59, "O14": -1.1}, "work_function_eV": {"clean": 4.84, "with_it": 5.44}, "d_band_centre_of_the_bonded_atoms_when_clean_eV": -0.21, "largest_move_of_a_slab_atom_Å": 0.13, "wavenumbers_cm-1": "50i 21i 21 46 65 66 75 80 92 105 117 134 178 207 211 218 223 247 294 338 351 387 466 476 519 578 592 608 878 916 981 1100 1199 1364 1397 1439 1441 2921 2940 2976 2989 3016", "structure_Å": "Zn1 0.00 0.00 2.23; C2 -0.16 0.22 4.19; H3 0.83 -0.05 4.60; H4 -0.88 -0.54 4.52; C5 -0.59 1.63 4.59; H6 -1.57 1.90 4.18; H7 -0.66 1.72 5.69; H8 0.13 2.39 4.25; Mo9 -4.02 4.68 2.21; F10 -2.49 2.69 1.82; F11 -5.05 3.47 3.24; F12 -6.08 5.16 1.80; F13 -2.78 4.66 3.64; O14 -2.44 5.71 1.34; Mo(s) -1.08 -1.22 0.03; Mo(s) -1.90 1.37 0.12; Mo(s) 1.68 -1.22 0.00; Mo(s) 0.76 1.34 0.00; Mo(s) -2.83 3.90 0.11; Mo(s) -3.81 6.54 0.05; Mo(s) -5.57 3.87 0.03; Mo(s) -6.55 6.51 0.07; Mo(s) -1.01 6.45 0.08"}}, "run_times": ["a search for a fragment's poses with the learned potential PET-MAD (72 atoms): 398 s on 16 vCPUs (AMD EPYC).", "a search for a step's saddles with the learned potential PET-MAD (78 atoms): 1,689 s on 16 vCPUs (Intel Xeon).", "rev-vdW-DF2 search for a saddle and its ends in our DFT code, with the learned potential PET-MAD choosing the steps (78 atoms): 1,205 s on 16 vCPUs (AMD EPYC).", "rev-vdW-DF2 relaxation of a slab in our DFT code (64 atoms): 29 s on 16 vCPUs (AMD EPYC).", "rev-vdW-DF2 single point on a slab in our DFT code, with a search for lower electronic states, 3 runs (64 to 78 atoms): 20 to 774 s each on 16 vCPUs (AMD EPYC).", "r²SCAN+rVV10 single point on a slab in our DFT code, with a search for lower electronic states, 2 runs (64 to 78 atoms): 166 to 261 s each on 16 vCPUs (AMD EPYC).", "optB88-vdW single point on a slab in our DFT code, with a search for lower electronic states, 2 runs (64 to 78 atoms): 41 to 68 s each on 16 vCPUs (AMD EPYC).", "RPBE single point on a slab in our DFT code, with a search for lower electronic states, 2 runs (64 to 78 atoms): 45 to 77 s each on 16 vCPUs (AMD EPYC, Intel Xeon).", "searches for saddles and their ends with a learned potential, and not DFT (78 atoms): 19 s on one shared H100.", "rev-vdW-DF2 force constants of an adsorbate by finite differences in our DFT code, 3 runs (78 atoms): 597 to 1,884 s each on 16 vCPUs (AMD EPYC, Intel Xeon)."]}